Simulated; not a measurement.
{"formula": "Rb2GeO2S", "space_group": "P-1", "property": "electric field gradients and quadrupole couplings", "method": {"name": "r²SCAN", "program": "dft", "known_error": "In our tests on 74 crystals, 83 quadrupole couplings of various elements lay typically 10% from the measured ones, and within 25% four times in five, though small ones can be far off."}, "notes": ["The gradients are for atoms at rest. Vzz is the tensor's principal value of largest size. A coupling is the size of eQVzz/h, for the isotope's tabulated quadrupole moment Q (Stone, IAEA, INDC(NDS)-0833, 2021). A site's number counts its element's sites in the structure's order.", "The remaining notes are on the crystal's structure and ground state.", "The gap in r²SCAN is typically 20 to 30% too narrow, by our tests."], "caution": "Some of these results are doubtful; see the notes after them.", "structure": {"cell": {"a": 6.783, "b": 6.643, "c": 7.242, "alpha": 74.01, "beta": 68.94, "gamma": 70.52}, "sites": [["Rb", "2i", 0.1096, 0.143, 0.2047], ["Rb", "2i", 0.4129, 0.5562, 0.2635], ["Ge", "2i", 0.3786, 0.0283, 0.6872], ["O", "2i", 0.3705, 0.8992, 0.4949], ["O", "2i", 0.436, 0.839, 0.8874], ["S", "2i", 0.1161, 0.3183, 0.7306]], "relaxed_in": "r²SCAN", "starting_structure": "a calculated one from the Open Quantum Materials Database"}, "values": {"sites": {"Rb1": {"Vzz_1e21_V_per_m2": 3.46, "asymmetry": 0.47, "Vzz_axis": "at 74° to its shortest bond (to O)", "isotope": "87Rb", "quadrupole_coupling_size_MHz": 11.2, "highest_NQR_line_MHz": 5.78}, "Rb2": {"Vzz_1e21_V_per_m2": -2.34, "asymmetry": 0.89, "Vzz_axis": "at 30° to its shortest bond (to O)", "isotope": "87Rb", "quadrupole_coupling_size_MHz": 7.57, "highest_NQR_line_MHz": 4.25}, "Ge": {"Vzz_1e21_V_per_m2": -12.2, "asymmetry": 0.99, "isotope": "73Ge", "quadrupole_coupling_size_MHz": 57.7, "highest_NQR_line_MHz": 8.8}, "O1": {"Vzz_1e21_V_per_m2": -8.75, "asymmetry": 0.81, "isotope": "17O", "quadrupole_coupling_size_MHz": 5.41, "highest_NQR_line_MHz": 1.48}, "O2": {"Vzz_1e21_V_per_m2": 10.1, "asymmetry": 0.2, "isotope": "17O", "quadrupole_coupling_size_MHz": 6.26, "highest_NQR_line_MHz": 1.86}, "S": {"Vzz_1e21_V_per_m2": 15.6, "asymmetry": 0.24, "isotope": "33S", "quadrupole_coupling_size_MHz": 26.2, "highest_NQR_line_MHz": 13.2}}}, "ground_state": {"method": "r²SCAN", "program": "dft", "energy_above_hull_meV_per_atom": 14, "magnetic_order": "none"}, "notes_on_the_results": {"notes": ["Where the asymmetry is near 1, Vzz's sign and axis say little.", "The remaining notes are on the crystal's structure and ground state.", "The crystal's relaxation moved far from the starting structure."]}, "run_times": {"this_property": ["r²SCAN single point with electric field gradients (12 atoms, 150 k-points): 11 s on 16 vCPUs (Intel Xeon)."]}}